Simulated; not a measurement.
{"formula": "BiPO4", "space_group": "P3_121", "property": "infrared spectrum", "method": {"name": "r²SCAN, from the harmonic vibrations at Γ and the Born charges", "program": "dft", "known_error": "In our tests of r²SCAN on 200 measured infrared and Raman lines of 41 crystals, half of the frequencies were within 1.6% and nine in ten within 7%, soft ones worst, but no intensity was compared with a measurement."}, "notes": ["By symmetry, the optical modes are 8A1, seen in Raman spectra alone; 9A2, seen in infrared spectra alone; and 17E, seen in both Raman and infrared spectra.", "Only a few kinds of bond are examined in naming a mode's motion, so it may also stretch others.", "The lines are at their harmonic, transverse frequencies. Stability away from Γ wasn't calculated. Intensities are areas, averaged over directions and for a mole of the formula as it's written. A relative one has the largest as 100, and is null where symmetry forbids the line. Brackets give the direction of the field that is absorbed. Only the main shares of the kinetic energy are given.", "The values leave out spin–orbit coupling.", "The remaining notes are on the crystal's structure and ground state.", "A real form can lie above another if it is made at high pressure or temperature. DFT can also misrank two forms, as r²SCAN puts rutile above anatase, and hcp Co above bcc.", "With spin–orbit coupling a gap in r²SCAN is usually too narrow, so it needn't be nearer the real one than the gap without."], "caution": "The crystal's structure or ground state is in some doubt; see the notes after the results.", "values": {"infrared_active_lines": 26, "strongest_line_cm-1": 974, "its_intensity_km_per_mol": 2279, "total_intensity_km_per_mol": 6117, "highest_polar_longitudinal_frequency_cm-1": 1136, "lines": [{"frequency_cm-1": 68, "symmetry": "E (⊥ c)", "relative_intensity": 2, "raman_active": true, "kinetic_energy": "Bi 84%"}, {"frequency_cm-1": 76, "symmetry": "A2 (∥ c)", "relative_intensity": 1, "raman_active": false, "kinetic_energy": "Bi 58%, O 40%"}, {"frequency_cm-1": 83, "symmetry": "A1", "relative_intensity": null, "raman_active": true, "kinetic_energy": "Bi 92%"}, {"frequency_cm-1": 89, "symmetry": "E (⊥ c)", "relative_intensity": 1, "raman_active": true, "kinetic_energy": "Bi 87%"}, {"frequency_cm-1": 102, "symmetry": "E (⊥ c)", "relative_intensity": 19, "raman_active": true, "kinetic_energy": "O 56%, Bi 30%"}, {"frequency_cm-1": 111, "symmetry": "A2 (∥ c)", "relative_intensity": 0, "raman_active": false, "kinetic_energy": "O 75%", "motion": "turns PO₄ groups"}, {"frequency_cm-1": 118, "symmetry": "A1", "relative_intensity": null, "raman_active": true, "kinetic_energy": "O 67%, P 30%", "motion": "shifts PO₄ groups"}, {"frequency_cm-1": 139, "symmetry": "A2 (∥ c)", "relative_intensity": 10, "raman_active": false, "kinetic_energy": "O 50%, Bi 44%"}, {"frequency_cm-1": 148, "symmetry": "E (⊥ c)", "relative_intensity": 4, "raman_active": true, "kinetic_energy": "O 76%, P 21%", "motion": "shifts PO₄ groups"}, {"frequency_cm-1": 159, "symmetry": "E (⊥ c)", "relative_intensity": 0, "raman_active": true, "kinetic_energy": "O 81%", "motion": "turns PO₄ groups"}, {"frequency_cm-1": 182, "symmetry": "E (⊥ c)", "relative_intensity": 0, "raman_active": true, "kinetic_energy": "O 85%"}, {"frequency_cm-1": 190, "symmetry": "A2 (∥ c)", "relative_intensity": 12, "raman_active": false, "kinetic_energy": "O 84%", "motion": "turns PO₄ groups"}, {"frequency_cm-1": 206, "symmetry": "A1", "relative_intensity": null, "raman_active": true, "kinetic_energy": "O 96%", "motion": "turns PO₄ groups"}, {"frequency_cm-1": 215, "symmetry": "E (⊥ c)", "relative_intensity": 0, "raman_active": true, "kinetic_energy": "O 90%", "motion": "turns PO₄ groups"}, {"frequency_cm-1": 246, "symmetry": "A2 (∥ c)", "relative_intensity": 3, "raman_active": false, "kinetic_energy": "O 75%, P 20%", "motion": "shifts PO₄ groups"}, {"frequency_cm-1": 252, "symmetry": "E (⊥ c)", "relative_intensity": 13, "raman_active": true, "kinetic_energy": "O 80%"}, {"frequency_cm-1": 371, "symmetry": "E (⊥ c)", "relative_intensity": 0, "raman_active": true, "kinetic_energy": "O 99%", "motion": "bends PO₄ groups"}, {"frequency_cm-1": 390, "symmetry": "A1", "relative_intensity": null, "raman_active": true, "kinetic_energy": "O 98%", "motion": "bends PO₄ groups"}, {"frequency_cm-1": 441, "symmetry": "A1", "relative_intensity": null, "raman_active": true, "kinetic_energy": "O 94%", "motion": "bends PO₄ groups"}, {"frequency_cm-1": 469, "symmetry": "E (⊥ c)", "relative_intensity": 0, "raman_active": true, "kinetic_energy": "O 93%", "motion": "bends PO₄ groups"}, {"frequency_cm-1": 525, "symmetry": "E (⊥ c)", "relative_intensity": 6, "raman_active": true, "kinetic_energy": "O 76%, P 24%", "motion": "bends PO₄ groups"}, {"frequency_cm-1": 547, "symmetry": "A2 (∥ c)", "relative_intensity": 0, "raman_active": false, "kinetic_energy": "O 77%, P 23%", "motion": "bends PO₄ groups"}, {"frequency_cm-1": 553, "symmetry": "A1", "relative_intensity": null, "raman_active": true, "kinetic_energy": "O 79%, P 20%", "motion": "bends PO₄ groups"}, {"frequency_cm-1": 572, "symmetry": "E (⊥ c)", "relative_intensity": 0, "raman_active": true, "kinetic_energy": "O 79%, P 20%", "motion": "bends PO₄ groups"}, {"frequency_cm-1": 588, "symmetry": "A2 (∥ c)", "relative_intensity": 14, "raman_active": false, "kinetic_energy": "O 66%, P 33%", "motion": "bends PO₄ groups"}, {"frequency_cm-1": 590, "symmetry": "E (⊥ c)", "relative_intensity": 0, "raman_active": true, "kinetic_energy": "O 65%, P 35%", "motion": "bends PO₄ groups"}, {"frequency_cm-1": 963, "symmetry": "A1", "relative_intensity": null, "raman_active": true, "kinetic_energy": "O 73%, P 27%", "motion": "stretches P–O"}, {"frequency_cm-1": 963, "symmetry": "E (⊥ c)", "relative_intensity": 7, "raman_active": true, "kinetic_energy": "O 92%", "motion": "stretches P–O"}, {"frequency_cm-1": 974, "symmetry": "E (⊥ c)", "relative_intensity": 100, "raman_active": true, "kinetic_energy": "O 59%, P 41%", "motion": "stretches P–O antisymmetrically"}, {"frequency_cm-1": 989, "symmetry": "A1", "relative_intensity": null, "raman_active": true, "kinetic_energy": "O 86%", "motion": "stretches P–O"}, {"frequency_cm-1": 991, "symmetry": "A2 (∥ c)", "relative_intensity": 3, "raman_active": false, "kinetic_energy": "O 55%, P 45%", "motion": "stretches P–O antisymmetrically"}, {"frequency_cm-1": 997, "symmetry": "E (⊥ c)", "relative_intensity": 1, "raman_active": true, "kinetic_energy": "O 64%, P 36%", "motion": "stretches P–O antisymmetrically"}, {"frequency_cm-1": 1019, "symmetry": "A2 (∥ c)", "relative_intensity": 61, "raman_active": false, "kinetic_energy": "O 58%, P 42%", "motion": "stretches P–O antisymmetrically"}, {"frequency_cm-1": 1073, "symmetry": "E (⊥ c)", "relative_intensity": 8, "raman_active": true, "kinetic_energy": "O 60%, P 40%", "motion": "stretches P–O antisymmetrically"}]}, "structure": {"cell": {"a": 7.004, "c": 6.473}, "sites": [["Bi", "3a", 0.4847, 0, "1/3"], ["P", "3b", 0.4388, 0, "5/6"], ["O", "6c", 0.1231, 0.6237, 0.3268], ["O", "6c", 0.158, 0.3931, 0.0382]], "relaxed_in": "r²SCAN", "starting_structure": "a calculated one from the Materials Project"}, "ground_state": {"method": "r²SCAN", "program": "dft", "energy_above_hull_meV_per_atom": 10, "magnetic_order": "none"}, "notes_on_the_results": {"notes": ["The Born charges, as means over directions and each element's atoms, are 4.66 for Bi, 3.92 for P and −2.14 for O. A line's dipole needn't follow from the mean Born charges, since their principal values run from 3.51 to 5.66 for Bi, from 2.98 to 4.86 for P and from −3.84 to −0.86 for O.", "The remaining notes are on the crystal's structure and ground state.", "The crystal lies 10 meV per atom above another structure of this formula, one from the Materials Project in space group P2_1/c.", "Without spin–orbit coupling, a wide gap in r²SCAN of an oxide of Bi is typically within about 10% of the measured edge of absorption."]}, "run_times": {"this_property": ["r²SCAN DFPT Γ-point phonons, permittivity and Born charges with their ground state (18 atoms, 48 k-points, further k-points of its own for the field's response): 47 s on 16 vCPUs (AMD EPYC)."]}}